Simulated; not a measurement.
{"material": "amorphous Ta₅₉La₄₁ oxide", "nominal_atomic_percent": {"La": 13.27, "O": 67.64, "Ta": 19.09}, "how_its_cells_were_made": "The learned potential PET-MAD-S 1.6 cooled 6 melts of about 99 atoms (starting temperature 4400 to 4500 K) at 97 to 99 K/ps, with its pressure corrected to DFT's, to 45% of their starting temperature, and then to 300 K in a few ps. VASP, in r²SCAN+rVV10 without spin, then relaxed each glass's atoms and volume at 0 K. Springs kept the hot anions from pairing. So fast a quench leaves more disorder than a real glass has, and the composition may really crystallise or unmix.", "cell": "Number 2 of 6. One cell's values scatter about the glass's.", "atoms_in_the_cell": {"La": 13, "O": 67, "Ta": 19}, "structure": {"method": "A learned potential's quench, last relaxed in r²SCAN+rVV10 by our DFT code.", "cubic_cell_side_angstrom": 11.359, "positions_angstrom": {"La": [[7.26, 5.36, 5.27], [1.98, 5.88, 1.44], [5.85, 10.62, 10.27], [7.89, 2.51, 11.16], [2.4, 10.26, 5.88], [5.81, 5.82, 1.11], [4.38, 11.16, 2.69], [0.29, 7.52, 8.58], [0.39, 3.07, 9.42], [5.63, 1.41, 5.86], [11.18, 4.97, 5.81], [9.98, 9.16, 5.49], [10.56, 2.67, 2.26]], "O": [[6.85, 3.16, 4.89], [10.2, 2.62, 4.6], [0.55, 10.05, 0.96], [3.51, 1.49, 4.7], [4.02, 2.9, 7.5], [8.91, 6.16, 0.86], [5.12, 8.25, 7.05], [9.97, 3.5, 11.12], [4.51, 3.54, 3.12], [0.88, 8.81, 4.84], [3.52, 1.62, 1.46], [3.65, 10.34, 0.18], [10.56, 10.25, 3.39], [6.83, 6.24, 7.56], [2.07, 3.59, 5.72], [2.7, 2.56, 10.16], [0.91, 4.59, 11.11], [6.01, 1.21, 3.47], [10.22, 5.46, 9.31], [7.42, 8.55, 6.0], [7.37, 10.08, 8.18], [6.24, 9.46, 3.41], [0.23, 0.71, 10.5], [0.16, 7.08, 11.09], [8.45, 8.03, 3.02], [9.45, 5.65, 4.22], [10.03, 10.22, 9.65], [2.21, 10.56, 3.44], [1.43, 4.96, 7.99], [5.91, 3.2, 0.92], [0.63, 0.55, 5.67], [4.56, 0.06, 8.19], [8.88, 4.62, 6.99], [8.16, 2.73, 2.18], [7.94, 0.49, 10.03], [0.08, 9.8, 7.4], [5.71, 8.31, 9.41], [2.18, 8.34, 1.74], [10.92, 5.09, 1.91], [2.56, 8.42, 7.79], [9.65, 0.9, 0.95], [5.04, 1.69, 10.21], [2.35, 5.17, 3.67], [8.57, 7.53, 8.8], [6.48, 10.81, 1.14], [1.45, 2.71, 2.88], [7.52, 4.53, 9.8], [10.58, 7.09, 6.66], [1.3, 9.64, 9.8], [9.16, 0.04, 6.24], [11.2, 7.57, 2.75], [5.72, 6.95, 4.54], [4.03, 5.83, 8.35], [6.47, 8.08, 0.77], [4.86, 10.54, 5.37], [10.31, 1.03, 8.23], [3.14, 7.75, 10.42], [2.43, 6.28, 5.95], [4.13, 6.55, 2.5], [3.7, 8.31, 4.73], [6.86, 4.99, 2.91], [8.98, 9.56, 0.79], [1.9, 0.78, 8.27], [3.76, 4.65, 0.4], [7.36, 1.6, 7.63], [4.5, 4.93, 5.54], [11.13, 3.02, 7.08]], "Ta": [[3.0, 4.78, 6.95], [0.37, 11.02, 8.83], [7.01, 8.17, 7.91], [10.32, 10.78, 0.14], [2.85, 3.11, 3.98], [10.54, 5.45, 11.27], [3.64, 1.58, 8.75], [2.27, 9.17, 0.05], [3.99, 7.64, 8.61], [3.78, 6.36, 4.38], [8.46, 0.3, 8.2], [9.64, 6.58, 2.62], [0.79, 9.38, 3.03], [6.49, 3.02, 3.0], [4.09, 2.8, 0.24], [10.54, 1.53, 6.07], [8.4, 5.51, 8.53], [7.38, 9.25, 1.79], [5.6, 8.79, 5.1]]}}, "density": {"method": "The volume that VASP's r²SCAN+rVV10 gave after the learned potential's quench.", "known_error": "It was 4% from the measured density (root mean square) in 45 oxide glasses and dense films.", "g_per_cm3": 7.16}, "thermal_conductivity": {"method": "Calculated by the harmonic theory of Allen and Feldman, in r²SCAN+rVV10 without spin, by our plane-wave PAW DFT code. That relaxed the cell's atoms again at its volume, to 0.003 eV/Å, and found its force constants by perturbation theory, at 500 eV and Γ. They were interpolated to 4×4×4 wavevectors, with the long-ranged forces of the Born charges. A mode's diffusivity sums its couplings to the others by the heat flux, and we gave that sum's delta function a Gaussian's standard deviation of 1 meV, which is four spacings of the lower half of the modes. The modes have Bose–Einstein statistics, and the structure is frozen at every temperature. Anharmonicity, the long free paths of sound waves, any electrons' heat and a film's interfaces are left out.", "known_error": "It usually reads low, and it failed its check on films. For about 55 bulk oxide glasses at room temperature, it gave a median 0.8 of the measured value, and 0.65 to 1.1 for eight in ten. About a quarter of those were measured as diffusivities, which we multiplied by our own heat capacities. For 19 oxide and nitride films the median was 0.8 too, but that range was 0.5 to 1.6, and it predicted the changes between one laboratory's films no better than assuming none. In–Zn and In–Ga–Zn oxides read 0.45 to 0.75, and no oxide of Hf or Zr could be checked. Other temperatures are nearly unchecked, and the cold values can be much lower still, as Si₃N₄'s was at 100 K.", "at_300_k_w_per_m_k": 0.629, "along_x_y_and_z_at_300_k_w_per_m_k": [0.635, 0.6, 0.652], "by_temperature_w_per_m_k": {"100 K": 0.344, "150 K": 0.449, "200 K": 0.528, "250 K": 0.586, "300 K": 0.629, "400 K": 0.685, "500 K": 0.716, "600 K": 0.736}}, "dielectric_response": {"method": "Perturbation theory in r²SCAN+rVV10 by our DFT code, on a shifted 2×2×2 mesh, with the ions' part from the harmonic modes at Γ. One soft mode can dominate that part in a cell.", "known_error": "These weren't themselves checked against measurements. In 356 oxide cells both constants were a median 2% above those of a method in VASP, whose static constant erred by about 25% against measured oxides. That one was 1.6 to 1.8 times too high for five of nine films with much La or Zr, and only 0.4 to 0.6 of the four highest measured constants, those of Nb₂O₅, SrTa₂O₆, LaLuO₃ and a bismuth borate.", "electronic_dielectric_constant": 4.08, "static_dielectric_constant": 18.8, "mean_born_charges_e": {"La": 4.34, "O": -2.39, "Ta": 5.47}}, "run_times": ["r²SCAN+rVV10 relaxation, perturbation theory with a field and Allen–Feldman sums in our DFT code (99 atoms): 598 s on 16 vCPUs (AMD EPYC)."]}